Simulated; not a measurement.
{"formula": "ZrAgZn17", "space_group": "R3m", "property": "electric field gradients and quadrupole couplings", "method": {"name": "r²SCAN", "program": "dft", "known_error": "In our tests on 74 crystals, 83 quadrupole couplings of various elements lay typically 10% from the measured ones, and within 25% four times in five, though small ones can be far off."}, "notes": ["The gradients are for atoms at rest. Vzz is the tensor's principal value of largest size. A coupling is the size of eQVzz/h, for the isotope's tabulated quadrupole moment Q (Stone, IAEA, INDC(NDS)-0833, 2021). A site's number counts its element's sites in the structure's order."], "caution": "Some of these results are doubtful; see the notes after them.", "values": {"sites": {"Zr": {"Vzz_1e21_V_per_m2": 2.54, "asymmetry": 0.0, "isotope": "91Zr", "quadrupole_coupling_size_MHz": 10.8, "highest_NQR_line_MHz": 3.24}, "Ag": {"Vzz_1e21_V_per_m2": 4.13, "asymmetry": 0.0}, "Zn1": {"Vzz_1e21_V_per_m2": -0.42, "asymmetry": 0.0, "Vzz_axis": "along c (towards a neighbouring Zn)", "isotope": "67Zn", "quadrupole_coupling_size_MHz": 1.23, "highest_NQR_line_MHz": 0.369}, "Zn2": {"Vzz_1e21_V_per_m2": -4.02, "asymmetry": 0.0, "Vzz_axis": "along c (towards a neighbouring Zn)", "isotope": "67Zn", "quadrupole_coupling_size_MHz": 11.9, "highest_NQR_line_MHz": 3.56}, "Zn3": {"Vzz_1e21_V_per_m2": 2.62, "asymmetry": 0.57, "Vzz_axis": "towards a neighbouring Ag", "isotope": "67Zn", "quadrupole_coupling_size_MHz": 7.73, "highest_NQR_line_MHz": 2.2}, "Zn4": {"Vzz_1e21_V_per_m2": 2.52, "asymmetry": 0.19, "Vzz_axis": "at 81° to its shortest bond (to Zn)", "isotope": "67Zn", "quadrupole_coupling_size_MHz": 7.43, "highest_NQR_line_MHz": 2.21}, "Zn5": {"Vzz_1e21_V_per_m2": 1.07, "asymmetry": 0.74, "Vzz_axis": "towards a neighbouring Zn", "isotope": "67Zn", "quadrupole_coupling_size_MHz": 3.15, "highest_NQR_line_MHz": 0.869}, "Zn6": {"Vzz_1e21_V_per_m2": 4.37, "asymmetry": 0.52, "Vzz_axis": "at right angles to c", "isotope": "67Zn", "quadrupole_coupling_size_MHz": 12.9, "highest_NQR_line_MHz": 3.69}}}, "structure": {"cell": {"a": 8.677, "c": 13.098}, "sites": [["Zr", "3a", 0, 0, -0.0001], ["Ag", "3a", 0, 0, 0.2597], ["Zn", "3a", 0, 0, 0.5732], ["Zn", "3a", 0, 0, 0.7701], ["Zn", "9b", 0.1629, 0.8371, 0.1577], ["Zn", "9b", 0.1669, 0.8331, 0.8452], ["Zn", "9b", 0.1685, 0.8315, 0.5096], ["Zn", "18c", 0.0238, 0.3475, 0.3379]], "relaxed_in": "r²SCAN", "starting_structure": "a calculated one from the Alexandria database"}, "ground_state": {"method": "r²SCAN", "program": "dft", "energy_above_hull_meV_per_atom": 26, "magnetic_order": "none"}, "notes_on_the_results": {"notes": ["At Zn1, a coarser mesh of k-points changes the gradient by 5%.", "At Zr and Ag, a coarser mesh of k-points may change the gradient by up to a quarter, or by 0.04 × 10²¹ V/m² where it is small."]}, "run_times": {"this_property": ["r²SCAN single point with electric field gradients, 2 runs (19 atoms): 44 s (400 k-points) and 54 s (704 k-points) on 16 vCPUs (Intel Xeon)."]}}